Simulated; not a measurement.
{"formula": "Y5Zr4Co4", "space_group": "I4/m", "property": "magnetic ordering temperature, exchange couplings and magnons", "method": {"name": "r²SCAN linear response, with a classical Monte Carlo", "program": "The DFT code and UppASD 6.0.2"}, "notes": ["The spins are turned slightly, with all the electrons free to relax, and the energy is mapped on E = −Σ J e·e over pairs of unit vectors, so a positive J favours parallel spins.", "The Curie–Weiss temperature is much rougher than an ordering temperature, and can have the wrong sign where couplings compete.", "A coupling's neighbours are the number of such pairs that an atom of its first site has, on average.", "An element's sites are numbered as they come in the structure.", "The remaining notes are on the crystal's structure and ground state.", "r²SCAN puts the magnetic metals Cr, Fe and Co too low in energy beside many of their compounds, so one that has been made can seem unstable, most of all where that element is among its competing phases.", "r²SCAN can give a metal moments that are too large, or that the real one lacks, and can choose the wrong order."], "caution": "Some of these results are doubtful; see the notes after them.", "values": {"curie_temperature_K": 337, "mean_field_temperature_K": 566, "curie_weiss_temperature_K": 566, "model_keeps_the_order": true, "magnon_bandwidth_meV": 668, "spin_wave_stiffness_meV_Å2": 675, "exchange_stiffness_pJ_per_m": 3.1, "mean_spins_with_what_they_induce_μB": {"Co": 0.84}, "chief_couplings": [{"pair": "Co–Co", "distance_Å": 3.48, "neighbours": 2, "J_meV": 25.8}, {"pair": "Co–Co", "distance_Å": 4.11, "neighbours": 2, "J_meV": 40.4}, {"pair": "Co–Co", "distance_Å": 5.39, "neighbours": 4, "J_meV": 0.5}, {"pair": "Co–Co", "distance_Å": 5.45, "neighbours": 4, "J_meV": -0.45}, {"pair": "Co–Co", "distance_Å": 5.82, "neighbours": 1, "J_meV": -5.2}, {"pair": "Co–Co", "distance_Å": 6.96, "neighbours": 2, "J_meV": 3.2}]}, "structure": {"cell": {"a": 12.932, "c": 3.481}, "sites": [["Y", "2a", 0, 0, 0], ["Y", "8h", 0.2974, 0.3649, 0], ["Zr", "8h", 0.1311, 0.5648, 0], ["Co", "8h", 0.0417, 0.2209, 0]], "relaxed_in": "r²SCAN", "starting_structure": "a calculated one from the Alexandria database"}, "ground_state": {"method": "r²SCAN", "program": "dft", "energy_above_hull_meV_per_atom": 154, "magnetic_order": "ferromagnetic"}, "notes_on_the_results": {"notes": ["In this calculation it is a metal. The moments on Y1 (0.28 μB), Y2 (0.11 μB) and Zr (0.25 μB) count as induced, and not as spins. Induced moments are by Hirshfeld's partitioning.", "All of one atom's couplings add up to: Co +146 meV. The model fades them out between 12 and 24 Å, and each sum is of the faded ones, though the chief couplings are given whole.", "In the model this order is stable against every small turn, so no spiral, canting or other order lies lower.", "Moments this small change their size as they turn, which the model leaves out, so the temperatures may be wrong by a factor of two or more.", "The magnons are from linear spin-wave theory without anisotropy. Their stiffness is the geometric mean of three principal values that run from 440 to 1600 meV Å². The higher magnons would be broadened by the electrons' spin flips. The model holds these small moments at a fixed size, so its magnons may be far off.", "The response is on a k-mesh of 320 points, with a smearing of 0.1 eV.", "A metal's distant couplings converge slowly. In our test on 142 metals of up to 16 atoms, by the force theorem, a k-mesh 1.5 times as fine, with the couplings faded out by 36 Å, changed the mean-field temperature by a median 1%. It changed those stiffnesses and magnon speeds that we would give as values by a median 3%, and one in ten by over 14%, and it reversed the order's stability against small turns in 9 of the metals."]}, "run_times": {"this_property": ["r²SCAN single point (13 atoms, 81 k-points, spin-polarised, light settings): 13 s on 4 vCPUs (AMD EPYC).", "r²SCAN single point with exchange couplings (13 atoms, 320 k-points, spin-polarised): 18 min on 16 vCPUs (Intel Xeon).", "UppASD, classical Heisenberg Monte Carlo temperature scan with the model's ground state and spin waves (4 spins and 1,614 couplings per cell, supercells of some thousands of spins): 4.6 min on 2 vCPUs (AMD EPYC).", "Together these used 4.8 vCPU-hours."]}}